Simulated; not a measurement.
{"formula": "Ta2Mn3Os", "space_group": "R-3m", "property": "plasma frequency and Fermi velocity", "method": {"name": "r²SCAN", "program": "The DFT code and BoltzTraP2 26.3.1", "known_error": "In our tests on 28 metals, its plasma frequencies missed the measured ones by 13% in the median and were mostly too high, most of all in the magnets Fe and FeSn, at 1.7 and 2.6 times the measured."}, "notes": ["BoltzTraP2 interpolated the bands from 396 irreducible k-points. The sums over the Fermi surface are at 300 K, without spin–orbit coupling. The plasma frequency is Drude's, unscreened. All electrons are taken to have one mean free path λ, which isn't calculated. Correlations that make electrons heavier are left out.", "These are the figures of the magnetic order that is given, and can change much with that order.", "The remaining notes are on the crystal's structure and ground state.", "r²SCAN can give a metal moments that are too large, or that the real one lacks, and can choose the wrong order."], "caution": "The crystal's structure or ground state is in some doubt; see the notes after the results.", "structure": {"cell": {"a": 4.977, "c": 12.084}, "sites": [["Ta", "6c", 0, 0, 0.3757], ["Mn", "9d", 0.5, 0, 0.5], ["Os", "3a", 0, 0, 0]], "relaxed_in": "r²SCAN", "starting_structure": "a calculated one from the Alexandria database"}, "values": {"plasma_frequency_eV": 2.87, "rms_fermi_velocity_1e5_m_per_s": 2.34, "resistivity_times_mean_free_path_1e-16_ohm_m2": 14.9, "lowest_plasma_frequency_eV": 2.84, "highest_plasma_frequency_eV": 2.93, "resistivity_times_mean_free_path_along_best_axis_1e-16_ohm_m2": 14.0, "resistivity_times_mean_free_path_along_worst_axis_1e-16_ohm_m2": 15.4}, "ground_state": {"method": "r²SCAN", "program": "dft", "energy_above_hull_meV_per_atom": 29, "magnetic_order": "antiferromagnetic"}, "notes_on_the_results": {"notes": ["The plasma frequency is 2.84 eV in the ab plane and 2.93 along c, with a root mean square of 2.87. On their own k-mesh, these sums have 0.83 states per eV and atom at the Fermi level.", "The resistivity times λ is 15.4 × 10⁻¹⁶ Ω m² in the ab plane and 14.0 along c, with a harmonic mean of 14.9.", "The remaining notes are on the crystal's structure and ground state.", "The crystal's relaxation began in space group C2/m with 6 atoms in the primitive cell, and ended within 0.03 Å of the higher symmetry of space group R-3m.", "The crystal lies 29 meV per atom above another structure of this formula, one built by analogy with a form of Ta₂Mn₃Ru, in space group P6_3/mmc."]}, "run_times": {"this_property": ["r²SCAN single point with band energies, 5 runs (12 atoms, 500 k-points, spin-polarised): from 7 s (bands at 58 k-points) to 52 s (bands at 320 k-points) on 16 vCPUs, summing to 2.7 min.", "BoltzTraP2, band interpolation and Boltzmann transport, 3 runs (12 atoms, 12 bands): from 5 s (132 irreducible k-points) to 9 s (396 irreducible k-points) on 4 vCPUs (AMD EPYC), summing to 21 s.", "Together these used 44 vCPU-minutes."]}}